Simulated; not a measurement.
{"formula": "Zr3Zn2O", "space_group": "P4_132", "property": "magnetic moments under pressure", "method": {"name": "r²SCAN, from cells of slightly less and more volume with the shape and atoms relaxed, at 0 K", "program": "dft", "known_error": "In our tests of r²SCAN on three strongly magnetic metals, the net moment's fall with pressure was within 12% of the measured one in two of them, but three times too small in YFe₂, and in 29 crystals whose d ln m/d ln V was 1 or more, another meta-GGA found no magnetic order in half, and typically differed by a factor of two in the rest."}, "caution": "The crystal's structure or ground state is in some doubt; see the notes after the results.", "values": {"log_moment_slope_with_log_volume": 5.7, "hydrostatic_bulk_modulus_GPa": 134}, "structure": {"cell": {"a": 7.292}, "sites": [["Zr", "12d", 0.125, 0.2076, 0.4576], ["Zn", "8c", 0.0717, 0.0717, 0.0717], ["O", "4a", 0.375, 0.375, 0.375]], "relaxed_in": "r²SCAN", "starting_structure": "a calculated one from the Alexandria database"}, "ground_state": {"method": "r²SCAN", "program": "dft", "energy_above_hull_meV_per_atom": 57, "magnetic_order": "ferromagnetic", "kind_of_order_is_decided_in_this_method": false}, "notes_on_the_results": {"notes": ["With 2% less and more volume (steps of 0.02 in ln V), and the shape and atoms relaxed, in the same magnetic order, the pressure changes by +2.79 and −2.58 GPa, which is a bulk modulus of 134 GPa.", "The integral of the spin density's size, which is 0.11 μB per atom, changes by −11.66% when squeezed and by +11.13% when stretched, so d ln m/d ln V is 5.70. The net moment changes by −0.072 and +0.069 μB per formula unit.", "The remaining notes are on the crystal's structure and ground state.", "The magnetic order is undecided, since the lowest states are too close to rank with confidence. DFT often gives a metal weak moments that the real one lacks, so this one's may not be real."]}, "run_times": {"this_property": ["r²SCAN relaxation in a fixed cell, 3 runs (24 atoms, 256 k-points, spin-polarised): from 67 s to 72 s (both of those: 3 steps) on 16 vCPUs (AMD EPYC), summing to 3.5 min."]}}